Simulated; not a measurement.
{"formula": "AuIrS2", "space_group": "P6_3/mmc", "property": "lattice thermal conductivity", "of": {"temperature_K": 300}, "method": {"name": "the phonons' Boltzmann equation with three-phonon, four-phonon and isotope scattering, and wave-like tunnelling between branches, on forces from r²SCAN", "program": "The DFT code, phono3py 4.13 and FourPhonon 1.3, with our own scripts for the force constants", "known_error": "In our test of r²SCAN near 300 K on 44 crystals that are bonded in three dimensions, it lay typically 13% above single crystals' measured values and 50% above polycrystals', and one in ten was off by a factor of 2."}, "notes": ["The conductivity is a mean over directions, for the perfect lattice as it is at 0 K, whether or not that survives to this temperature.", "The force constants were fitted to the forces in 78 randomly displaced supercells, with Born charges found by perturbation theory with r²SCAN.", "The strongest bonds set the cubic forces' share, which says little of a loosely held atom.", "The carriers' medians are weighted by the heat that each mode carries, and that of the free path needn't be the product of the other two. These medians follow whichever modes still carry the heat, so more scattering can raise them.", "Branches are counted from the lowest at each wavevector.", "The phonons' mesh has 1,445 wavevectors, and a listed mode's share of the heat is that of all its equivalent wavevectors together. The modes nearest Γ also stand for the longer waves that the mesh misses, so their shares, and those of the lowest frequencies, depend on the mesh.", "The grains' walls are taken to scatter every phonon. The values by axis within one grain include tunnelling.", "The crystal is taken as perfectly ordered, and any mixing of its elements on one kind of site, as in a solid solution, would usually lower the conductivity, and greatly if their masses differ widely.", "Wavevectors q are in the reciprocal axes of the conventional cell.", "The values leave out spin–orbit coupling.", "The remaining notes are on the crystal's structure and ground state.", "The gap in r²SCAN is typically 20 to 30% too narrow, by our tests."], "caution": "Some of these results are doubtful; see the notes after them.", "structure": {"cell": {"a": 3.58, "c": 13.851}, "sites": [["Au", "2c", "1/3", "2/3", 0.25], ["Ir", "2a", 0, 0, 0], ["S", "4f", "1/3", "2/3", 0.0837]], "relaxed_in": "r²SCAN", "starting_structure": "a calculated one from the Alexandria database"}, "values": {"conductivity_W_per_m_K": 42, "conductivity_by_axis_W_per_m_K": {"a": 38, "b": 38, "c": 49}, "isotopically_pure_conductivity_W_per_m_K": 42, "conductivity_in_100_nm_grains_W_per_m_K": 16, "conductivity_by_axis_within_one_100_nm_grain_W_per_m_K": {"a": 15, "b": 15, "c": 17}, "frequency_below_which_heat_is_carried_in_100_nm_grains_cm-1": {"50%": 89, "90%": 158}, "percent_of_heat_by_the_lowest_three_branches_in_100_nm_grains": 22, "lattice_thermal_diffusivity_mm2_per_s": 22, "isochoric_heat_capacity_MJ_per_m3_K": 1.88, "heat_carriers": {"median_free_path_nm": 140, "median_speed_km_per_s": 2.4, "median_lifetime_ps": 81, "percent_of_heat_capacity_that_carries_half_the_heat": 3.1}, "frequency_below_which_heat_is_carried_cm-1": {"50%": 52, "90%": 132}, "percent_of_heat_by_frequency_cm-1": {"0 to 20": 10, "20 to 40": 29, "40 to 60": 17, "60 to 80": 10, "80 to 100": 10, "100 to 120": 9, "120 to 140": 7, "140 to 160": 4, "over 160": 5}, "percent_of_heat_by_branch": {"1": 16, "2": 14, "3": 10, "4": 10, "5": 14, "6": 6, "7 to 24": 29}, "modes_that_carry_the_most_heat": [{"branch": 4, "at": "q = (1/17, 0, 1/5)", "equivalent_wavevectors": 12, "frequency_cm-1": 34, "speed_km_per_s": 4.6, "lifetime_ps": 230, "percent_of_heat": 4.1}, {"branch": 1, "at": "q = (1/17, 0, 0)", "equivalent_wavevectors": 6, "frequency_cm-1": 10, "speed_km_per_s": 1.7, "lifetime_ps": 2600, "percent_of_heat": 3.8}, {"branch": 3, "at": "q = (1/17, 0, 0)", "equivalent_wavevectors": 6, "frequency_cm-1": 26, "speed_km_per_s": 3.7, "lifetime_ps": 430, "percent_of_heat": 3.1}, {"branch": 2, "at": "q = (1/17, 0, 1/5)", "equivalent_wavevectors": 12, "frequency_cm-1": 21, "speed_km_per_s": 2.6, "lifetime_ps": 310, "percent_of_heat": 1.8}, {"branch": 2, "at": "q = (1/17, 1/17, 1/5)", "equivalent_wavevectors": 12, "frequency_cm-1": 28, "speed_km_per_s": 2.9, "lifetime_ps": 270, "percent_of_heat": 1.5}, {"branch": 3, "at": "q = (1/17, 0, 2/5)", "equivalent_wavevectors": 12, "frequency_cm-1": 28, "speed_km_per_s": 2.9, "lifetime_ps": 280, "percent_of_heat": 1.5}, {"branch": 3, "at": "q = (0, 0, 1/5)", "equivalent_wavevectors": 2, "frequency_cm-1": 28, "speed_km_per_s": 5.7, "lifetime_ps": 320, "percent_of_heat": 1.4}, {"branch": 1, "at": "q = (0, 0, 1/5)", "equivalent_wavevectors": 2, "frequency_cm-1": 8, "speed_km_per_s": 1.6, "lifetime_ps": 3900, "percent_of_heat": 1.3}], "heat_capacity_weighted_anharmonic_linewidth_percent_of_frequency": 0.39, "cubic_forces_at_classical_thermal_displacements_percent_of_harmonic": 13, "four_phonon_percent_of_heat_carrying_phonons_scattering": 11, "tunnelling_percent_of_conductivity": 0}, "ground_state": {"method": "r²SCAN", "program": "dft", "energy_above_hull_meV_per_atom": 0, "magnetic_order": "none"}, "notes_on_the_results": {"notes": ["The conductivity would be 15% higher without four-phonon scattering, and 2% lower in the relaxation-time approximation.", "Our own correction for the longest sound waves, which phono3py's mesh samples poorly, gives 8% of the conductivity.", "By the fitted force constants, the lowest optical mode at Γ is 30 cm⁻¹, moving the atoms mostly perpendicular to c, with 77% of its kinetic energy on Ir and 23% on S; and the lowest mode of the waves that double the cell, at A, is 19 cm⁻¹, moving the atoms mostly perpendicular to c, with 53% of its kinetic energy on Ir, 30% on Au and 17% on S. Under 40 cm⁻¹ the fit can be off by tens of cm⁻¹, and can hide a weak instability. A mode can be low because its atoms are heavy, so these shares needn't show which atom is held most loosely.", "A separate calculation of its harmonic spectrum, by frozen waves, found no imaginary mode at its own wavevectors."]}, "run_times": {"this_property": ["Drawing of randomly displaced supercells: 1 s on 4 vCPUs (AMD EPYC).", "r²SCAN single point, 66 runs: from 7 s (40 atoms, 10 k-points) to 17 s (40 atoms, 24 k-points) on 16 vCPUs, summing to 12 min.", "r²SCAN single point, 16 runs (24 atoms): from 17 s (18 k-points) to 24 s (20 k-points) on 4 vCPUs, summing to 5.4 min.", "r²SCAN DFPT permittivity and Born charges with their ground state (8 atoms, 128 k-points, 300-point k-mesh for the density and further k-points of its own for the field's response): 63 s on 4 vCPUs (Intel Xeon).", "phono3py and FourPhonon, phonon Boltzmann transport with three-phonon scattering and randomly sampled four-phonon processes, after a fit of force constants to given forces (8 atoms, 1,445 three-phonon q-points): 4.9 min on 16 vCPUs (AMD EPYC).", "Together these used 4.9 vCPU-hours."]}}